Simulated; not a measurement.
{"material": "amorphous Al₇₇Hf₁₄La₉ oxide", "family": "amorphous high-κ oxides", "design": {"base": "Al", "second": "La", "second_percent": 9, "third": "Hf", "third_percent": 14, "fourth": null, "fourth_percent": 0, "nitrogen": 0}, "nominal_atomic_percent": {"Al": 29.96, "Hf": 5.45, "La": 3.5, "O": 61.09}, "method": "One cell of this glass, which learned potentials quenched from the melt and DFT then relaxed. One cell's values scatter about the glass's. Springs kept the hot anions from pairing. So fast a quench leaves more disorder than a real glass has, and the composition may really crystallise or unmix. VASP then calculated the cells in r²SCAN+rVV10 at one k-point, without spin. A cell counts as relaxed if no force is over 0.15 eV/Å. A learned potential proposes how the ions follow a strain or a field, and directions in which it slides are pinned. That can leave one cell's modulus a fifth too high. The moduli are Voigt's averages, an upper bound. Neighbours are counted within 1.32 times the cation's usual distance to its three nearest anions, and their means are over the cations. The mean bond length averages each kind of bond's median. The formation energy is from the elements' crystals and molecules, whose runs had their own cutoff and k-meshes, with no correction. The electrons' responses are plain r²SCAN's. The spectrum is of independent electrons on a finer mesh, with the empty bands raised by HSE06's shift. Tauc's line is fitted where α is 30,000 to 200,000 per cm, and no gap is given where it ends well below the cells' lowest transitions. The index is at 633 nm, from ε∞ in a finite field, with that spectrum's dispersion.", "check_against_measurements": {"summary": "Against measurements on dense films and bulk glasses of oxides and oxynitrides, this method's mean error, and its root-mean-square error in a change, were: density 1% low and 5% (45 cases); Young's modulus 18% low and 21% (29 cases); index 1% high and 3% (34 cases); dielectric constant κ 3% low and 37% (76 cases); Tauc gap 13% low and 23% (31 cases, and 1 with no value). Over amorphous materials of all sorts, they were 1% high and 2% for 50 bond lengths, and 1% high and 13% for 53 coordination numbers. No formation energy or thermal conductivity was compared.", "properties": {"density": {"bar": "met", "least_change_taken_as_resolved": "12%"}, "Young's modulus": {"bar": "missed, with an error in a change of 21% (23% among films), against a bar of 11% and 64% for predicting no change", "least_change_taken_as_resolved": "26%"}, "refractive index": {"bar": "missed, with an error in a change of 4.1% among films, against a bar of 3.5% and 19% for predicting no change", "least_change_taken_as_resolved": "7%"}, "dielectric constant κ": {"bar": "missed, with an error in a change of 37% (45% among films), against a bar of 15% and 90% for predicting no change", "least_change_taken_as_resolved": "57%"}, "Tauc gap": {"bar": "missed, with an error in a change of 23%, against a bar of 9% and 39% for predicting no change", "least_change_taken_as_resolved": "26%"}, "mean bond length": {"bar": "missed, with an error in a change of 2.7% among films, against a bar of 2% and 22% for predicting no change", "least_change_taken_as_resolved": "4%"}, "mean coordination number": {"bar": "missed, with an error in a change of 13% (15% among films), against a bar of 10% and 69% for predicting no change", "least_change_taken_as_resolved": "17%"}}}, "atoms_in_the_cell": {"Al": 30, "Hf": 5, "La": 4, "O": 61}, "density_g_per_cm3": 4.615, "youngs_modulus_gpa": 148.384, "mean_coordination": 5.205, "mean_bond_length_angstrom": 1.975, "formation_energy_ev_per_atom": -3.354, "static_dielectric_constant": 12.132, "refractive_index": 1.783, "tauc_gap_ev": 5.755, "bulk_modulus_gpa": 120.069, "shear_modulus_gpa": 57.334, "electronic_dielectric_constant": 3.123, "hse06_gap_between_levels_at_gamma_ev": 5.615, "failures": [], "structure_from_the_learned_potential": {"cubic_cell_side_angstrom": 10.54, "positions_angstrom": {"Al": [[4.64, 4.852, 3.979], [7.385, 9.063, 7.986], [8.302, 8.574, 3.584], [4.948, 7.194, 9.313], [6.558, 1.201, 8.686], [9.331, 7.501, 1.372], [4.329, 1.635, 3.635], [7.752, 9.629, 0.466], [10.343, 8.285, 9.131], [6.527, 3.39, 1.883], [0.678, 9.209, 4.616], [4.395, 8.922, 7.416], [10.37, 4.42, 5.4], [1.668, 6.426, 5.038], [8.123, 4.882, 10.447], [1.452, 10.459, 7.568], [4.501, 7.324, 5.075], [5.623, 9.337, 2.578], [10.208, 10.484, 2.263], [8.218, 3.805, 7.713], [8.485, 2.323, 3.523], [0.798, 5.32, 10.316], [6.048, 2.621, 5.699], [4.313, 1.069, 7.12], [1.027, 1.902, 3.638], [6.234, 10.185, 5.337], [2.487, 0.136, 2.013], [5.037, 0.902, 0.77], [2.671, 9.522, 10.13], [9.696, 7.524, 6.345]], "Hf": [[7.51, 5.361, 4.924], [10.016, 4.666, 2.368], [6.311, 6.389, 1.997], [2.245, 6.299, 7.857], [1.442, 3.127, 7.288]], "La": [[9.933, 1.809, 10.386], [2.688, 6.862, 2.098], [9.29, 1.1, 6.314], [4.065, 4.0, 10.313]], "O": [[5.171, 8.842, 5.713], [9.463, 8.64, 4.995], [4.965, 0.937, 5.299], [1.564, 4.408, 8.85], [1.134, 9.508, 9.059], [0.846, 2.722, 5.232], [5.339, 10.42, 8.035], [7.507, 10.114, 6.549], [1.204, 10.454, 3.437], [9.239, 8.444, 10.448], [8.341, 5.933, 1.338], [6.932, 9.724, 3.782], [5.298, 2.162, 2.109], [0.591, 1.418, 8.087], [7.537, 8.275, 1.734], [8.009, 5.115, 8.785], [3.296, 6.004, 4.382], [0.529, 5.427, 4.014], [5.37, 7.027, 0.41], [0.889, 7.349, 6.53], [0.578, 10.192, 6.106], [4.007, 5.758, 8.834], [9.73, 1.116, 3.685], [7.156, 3.929, 6.299], [3.171, 2.355, 7.486], [3.37, 0.529, 0.267], [7.606, 10.235, 9.306], [9.095, 8.285, 7.824], [2.412, 8.956, 1.218], [4.254, 10.474, 2.798], [0.236, 6.384, 1.369], [9.867, 4.267, 0.118], [8.162, 2.159, 8.457], [4.526, 5.178, 2.223], [8.796, 0.31, 1.202], [4.715, 3.221, 4.599], [3.104, 10.241, 7.143], [7.758, 6.915, 3.718], [6.613, 4.536, 3.256], [0.414, 3.027, 2.356], [6.039, 10.029, 0.982], [9.826, 8.763, 2.589], [9.042, 3.948, 4.174], [9.824, 3.575, 6.941], [0.861, 0.598, 1.112], [2.263, 4.992, 0.694], [5.036, 7.732, 3.13], [3.623, 8.409, 9.114], [2.694, 1.827, 3.029], [5.598, 5.922, 5.162], [1.734, 7.932, 4.124], [5.752, 2.16, 7.355], [8.224, 2.927, 1.896], [9.185, 5.9, 5.946], [0.79, 6.813, 9.267], [5.714, 1.917, 10.068], [6.473, 4.482, 0.516], [3.526, 7.357, 6.665], [1.634, 5.022, 6.326], [7.342, 1.803, 4.739], [6.045, 7.921, 8.159]]}}, "structure_relaxed_by_dft": {"cubic_cell_side_angstrom": 10.517, "positions_angstrom": {"Al": [[4.642, 4.857, 3.991], [7.367, 9.045, 7.98], [8.27, 8.554, 3.575], [4.939, 7.168, 9.3], [6.552, 1.197, 8.687], [9.329, 7.477, 1.39], [4.315, 1.648, 3.644], [7.737, 9.604, 0.481], [10.316, 8.252, 9.122], [6.467, 3.415, 1.83], [0.649, 9.174, 4.562], [4.385, 8.91, 7.398], [10.349, 4.409, 5.387], [1.671, 6.408, 5.011], [8.1, 4.884, 10.41], [1.426, 10.405, 7.538], [4.494, 7.332, 5.046], [5.612, 9.316, 2.581], [10.185, 10.466, 2.255], [8.222, 3.805, 7.699], [8.416, 2.306, 3.492], [0.809, 5.293, 10.299], [6.02, 2.621, 5.711], [4.291, 1.091, 7.172], [1.024, 1.902, 3.614], [6.219, 10.2, 5.331], [2.483, 0.133, 2.007], [5.028, 0.899, 0.816], [2.667, 9.508, 10.105], [9.669, 7.499, 6.335]], "Hf": [[7.497, 5.335, 4.911], [9.963, 4.643, 2.367], [6.297, 6.375, 1.982], [2.237, 6.301, 7.829], [1.447, 3.109, 7.25]], "La": [[9.899, 1.802, 10.363], [2.722, 6.8, 2.061], [9.273, 1.092, 6.268], [3.947, 3.792, 9.984]], "O": [[5.164, 8.848, 5.705], [9.416, 8.619, 4.996], [4.923, 0.955, 5.325], [1.544, 4.388, 8.807], [1.126, 9.47, 9.034], [0.873, 2.706, 5.221], [5.321, 10.407, 8.051], [7.479, 10.115, 6.56], [1.2, 10.446, 3.421], [9.222, 8.425, 10.443], [8.329, 5.925, 1.327], [6.912, 9.711, 3.785], [5.298, 2.153, 2.138], [0.591, 1.399, 8.04], [7.539, 8.267, 1.758], [8.032, 5.141, 8.745], [3.292, 5.992, 4.369], [0.518, 5.404, 4.001], [5.366, 7.103, 0.427], [0.883, 7.327, 6.518], [0.576, 10.153, 6.061], [4.012, 5.74, 8.776], [9.694, 1.124, 3.672], [7.15, 3.909, 6.298], [3.198, 2.392, 7.718], [3.368, 0.546, 0.259], [7.598, 10.215, 9.301], [9.07, 8.268, 7.815], [2.432, 8.934, 1.217], [4.249, 10.464, 2.789], [0.254, 6.348, 1.363], [9.843, 4.258, 0.11], [8.146, 2.163, 8.451], [4.558, 5.196, 2.251], [8.768, 0.316, 1.221], [4.693, 3.229, 4.62], [3.089, 10.252, 7.141], [7.774, 6.88, 3.705], [6.623, 4.505, 3.249], [0.405, 3.01, 2.327], [6.034, 10.009, 0.991], [9.826, 8.747, 2.608], [9.023, 3.9, 4.179], [9.826, 3.557, 6.935], [0.862, 0.579, 1.087], [2.313, 4.936, 0.627], [5.031, 7.73, 3.15], [3.598, 8.375, 9.079], [2.687, 1.83, 3.019], [5.598, 5.928, 5.155], [1.723, 7.907, 4.091], [5.727, 2.183, 7.378], [8.185, 2.949, 1.869], [9.183, 5.867, 5.935], [0.788, 6.787, 9.253], [5.71, 1.914, 10.082], [6.438, 4.513, 0.471], [3.506, 7.36, 6.627], [1.652, 5.003, 6.298], [7.296, 1.781, 4.737], [6.023, 7.906, 8.133]]}}, "run_times": ["melt and quench on the learned potential PET-MAD-S 1.6 (with VASP's single points, to correct its pressure), 6 runs (98 to 103 atoms): 2,824 to 9,657 s each on 4 vCPUs (AMD EPYC, Intel Xeon).", "r²SCAN+rVV10 relaxation in VASP, 6 runs (98 to 103 atoms): 341 to 886 s each on 16 vCPUs (AMD EPYC).", "r²SCAN response to a field in VASP, 4 runs (98 to 103 atoms): 774 to 2,911 s each on 16 vCPUs (AMD EPYC, Intel Xeon).", "r²SCAN+rVV10 force constants in VASP, 4 runs (98 to 103 atoms): 559 to 1,352 s each on 16 vCPUs (AMD EPYC).", "r²SCAN+rVV10 elastic constants in VASP, 6 runs (98 to 103 atoms): 927 to 2,532 s each on 16 vCPUs (AMD EPYC, Intel Xeon).", "HSE06 levels in VASP, 4 runs (98 to 103 atoms): 133 to 213 s each on 16 vCPUs (AMD EPYC, Intel Xeon).", "r²SCAN optical spectrum in VASP, 4 runs (98 to 103 atoms): 482 to 1,014 s each on 16 vCPUs (AMD EPYC, Intel Xeon)."]}